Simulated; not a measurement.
{"formula": "Ag2CdSiSe2S2", "space_group": "C2", "property": "point defect", "of": {"defect": "Li on Cd's site"}, "method": {"name": "HSE06 supercell at one k-point, with the atoms held where r²SCAN left them after a search in PBEsol, and corrected for its size", "program": "VASP 6.6.1, with our DFT code for the band gap and the permittivities, and pydefect 0.10.1 for the correction"}, "notes": ["Charges from +1 to −1 were calculated, in a supercell of 48 atoms whose images lie 10.8 Å apart. There, at one mean-value k-point, away from Γ, VASP relaxed eight defect structures with PBEsol, and then, with r²SCAN, the best at each charge that the defect held. A relaxation stops, often at its first step in the second functional, once it is predicted to gain under 4 meV more in the first or 8 meV in the second, and that gain is counted. One that runs out of steps may have up to 50 meV left. The size correction (after Kumagai and Oba) uses a static permittivity of 8.7 to 10.2 by axis.", "Only the nearest neighbours are listed, so longer bonds may be left out.", "A shallow level's depth isn't the hybrid's own, since the model takes its mass and permittivity from the study in r²SCAN.", "The remaining notes are on the crystal's structure and ground state.", "r²SCAN puts Cu's and Ag's filled d levels too high, so such a compound's gap is typically 0.6 to 1.1 eV too narrow, and can close."], "structure": {"cell": {"a": 13.061, "b": 5.675, "c": 5.685, "beta": 115.06}, "sites": [["Ag", "4c", 0.2498, 0, 0.2875], ["Cd", "2a", 0, 0.5184, 0], ["Si", "2b", 0, 0.0255, 0.5], ["Se", "4c", 0.1207, 0.7959, 0.8344], ["S", "4c", 0.1065, 0.2337, 0.3819]], "relaxed_in": "r²SCAN", "starting_structure": "a calculated one from the Open Quantum Materials Database"}, "values": {"host_band_gap_eV": 1.72, "stable_charges": [0, -1], "transition_levels": [{"charges": "0/-1", "above_valence_band_eV": 0.15, "below_conduction_band_eV": 1.57, "kind": "shallow acceptor"}]}, "ground_state": {"method": "r²SCAN", "program": "our DFT code", "energy_above_hull_meV_per_atom": 33, "magnetic_order": "none"}, "notes_on_the_results": {"notes": ["VASP then ran HSE06 on three of the defect's structures and on the perfect cell, with the atoms held. Those are the states that were stable in r²SCAN or might become so, and the hybrid hasn't tested any other charge. The valence-band top is the perfect cell's highest level, moved by r²SCAN's step from its k-point to the true top, and the gap of 1.7 eV is HSE06's by our DFT code.", "As the Fermi level rises through the gap, the defect's charge goes from 0 to −1. (0/−1) is shallow: no deeper state of its hole was found, and a hydrogen-like model with a calculated band mass of 1 free-electron masses binds it by roughly 0.15 eV. No positive state was found to be stable in the gap (though the crossing (+1/−1) lies only 0.04 eV inside the valence band).", "Counting from the valence-band top, the study from r²SCAN's energies, in the same gap, has (0/−1) shallow, about 0.15 eV from the valence-band top by a hydrogen-like model.", "At a charge of −1, it has 2 S at 2.51 Å and 2 Se at 2.63 Å, where Cd had 2 S at 2.59 Å and 2 Se at 2.67 Å."], "on_the_method": {"known_error": "Only two deep acceptors' levels were checked, which were 0.06 and 0.13 eV deeper than measured."}}, "run_times": {"this_property": ["Our DFT code, r²SCAN single point (8 atoms, 48 k-points): 9 s on 4 vCPUs (Intel Xeon 6975P-C).", "Our DFT code, HSE06 single point with band energies (8 atoms, 75 k-points, bands at 2 k-points): 75 s on 16 vCPUs (AMD EPYC).", "Our DFT code, r²SCAN single point with band energies (8 atoms, 5×5×5 k-mesh, bands at 4 k-points): 21 s on 4 vCPUs (AMD EPYC).", "Our DFT code, r²SCAN DFPT Γ-point phonons, permittivity and Born charges with their ground state (8 atoms, 128 k-points, further k-points of its own for the field's response): 4.7 min on 16 vCPUs (Intel Xeon).", "pydefect, finite-size charge corrections, 10 runs: 2 to 3 s each on 4 vCPUs (AMD EPYC), summing to 28 s.", "Its runs, timed or not, include those on the perfect crystal, and the semilocal search for the defect's structures."]}}